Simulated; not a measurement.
{"formula": "InAl3P4", "space_group": "P-43m", "property": "point defect", "of": {"defect": "P vacancy"}, "method": {"name": "DD-RSH-CAM supercell at one k-point, with the atoms relaxed from where r²SCAN left them after a search in PBEsol, and corrected for its size, with r²SCAN's changes of energy in a larger supercell of 96 atoms", "program": "VASP 6.6.1, with our DFT code for the band gap and the permittivities, and pydefect 0.10.1 for the correction", "known_error": "Seven anion vacancies' levels were 0.2 eV from measured ones on average; those tests had no larger supercell and no relaxation in the hybrid."}, "notes": ["Only the nearest neighbours are listed, so longer bonds may be left out.", "The remaining notes are on the crystal's structure and ground state.", "The gap in r²SCAN is typically 20 to 30% too narrow, by our tests."], "caution": "Some of these results are doubtful; see the notes after them.", "values": {"host_band_gap_eV": 2.56, "stable_charges": [3, 1, 0, -1, -2], "transition_levels": [{"charges": "+3/+1", "above_valence_band_eV": 0.45, "below_conduction_band_eV": 2.11}, {"charges": "+1/0", "above_valence_band_eV": 1.78, "below_conduction_band_eV": 0.78}, {"charges": "0/-1", "above_valence_band_eV": 1.82, "below_conduction_band_eV": 0.74}, {"charges": "-1/-2", "above_valence_band_eV": 2.49, "below_conduction_band_eV": 0.07}], "capture_of_a_carrier": {"charge_before": 0, "captures": "hole", "zero_phonon_line_eV": 1.78, "relaxation_energy_eV": 0.42, "mean_phonon_energy_meV": 28, "huang_rhys_factor": 15.0, "classical_barrier_to_nonradiative_capture_eV": 1.11, "emission_peak_if_radiative_eV": 1.36, "emission_width_at_300_K_eV": 0.36}}, "structure": {"cell": {"a": 5.58}, "sites": [["In", "1a", 0, 0, 0], ["Al", "3c", 0, 0.5, 0.5], ["P", "4e", 0.261, 0.261, 0.261]], "relaxed_in": "r²SCAN", "starting_structure": "an ordered model of a disordered alloy, made by putting other elements into a structure from the Materials Project or the Crystallography Open Database and relaxing it with the learned potential PET-OMat"}, "ground_state": {"method": "r²SCAN", "program": "our DFT code", "energy_above_hull_meV_per_atom": 12, "magnetic_order": "none"}, "notes_on_the_results": {"notes": ["Charges from +3 to −3 were calculated, in a supercell of 48 atoms whose images lie 9.7 Å apart. There, at one mean-value k-point, away from Γ, VASP relaxed 20 defect structures with PBEsol, and then, with r²SCAN, the best at each charge that the defect held. A relaxation stops, often at its first step in the second functional, once it is predicted to gain under 4 meV more in the first or 8 meV in the second, and that gain is counted. One that runs out of steps may have up to 50 meV left. The size correction (after Kumagai and Oba) uses a static permittivity of 10.2.", "VASP then relaxed the perfect cell and seven of the defect's structures in DD-RSH-CAM, on the same lattice. The perfect cell's atoms hardly moved. The valence-band top is the perfect cell's highest level, moved by r²SCAN's step from its k-point to the true top, and the gap of 2.6 eV is DD-RSH-CAM's by our DFT code. DD-RSH-CAM's share of exact exchange falls from 100% at short range to 13% at long range, which is the inverse of the crystal's electronic permittivity, and is half way between at 0.4 Å.", "With r²SCAN, VASP also relaxed the states that are stable or nearly so in a larger supercell, of 96 atoms whose images lie 13.7 Å apart, and corrected them likewise. That changed their energies by 0.00 eV at +3, +0.01 eV at +2, −0.02 eV at +1, +0.04 eV at 0, +0.09 eV at −1, −0.01 eV at −2 and +0.07 eV at −3. DD-RSH-CAM wasn't run in that cell, and its energies at those charges are given the same changes.", "As the Fermi level rises through the gap, the defect's charge goes from +3 to +1, then 0, then −1, then −2. (+3/+1) lies 0.45 eV above the valence-band top and 2.11 eV below the conduction-band bottom. It takes more than one electron at once (negative U), and there the charge +2 lies 0.14 eV higher. (+1/0) lies 1.78 eV above the valence-band top and 0.78 eV below the conduction-band bottom. (0/−1) lies 1.82 eV above the valence-band top and 0.74 eV below the conduction-band bottom. (−1/−2) lies 2.49 eV above the valence-band top and 0.07 eV below the conduction-band bottom.", "Counting from the valence-band top, the study from r²SCAN's energies, in HSE06's gap of 2.4 eV, has (+3/+1) at 0.30 eV; (+1/0) at 1.63 eV; (0/−1) at 1.78 eV; (−1/−2) at 2.35 eV. That puts (+3/+1) 2.11 eV, (+1/0) 0.78 eV, (0/−1) 0.63 eV and (−1/−2) 0.06 eV below HSE06's conduction-band bottom.", "At a charge of +3, its 3 nearest Al (at first 2.38 Å away) move about 0.6 Å outwards, and its nearest In (at first 2.52 Å away) moves about 0.45 Å outwards. At a charge of +1, its 3 nearest Al (at first 2.38 Å away) move about 0.2 Å outwards, and its nearest In (at first 2.52 Å away) moves about 0.65 Å inwards. At a charge of 0, with one unpaired electron and 46% of the atoms' spin on three Al, its 3 nearest Al (at first 2.38 Å away) move by under 0.05 Å on average, and its nearest In (at first 2.52 Å away) moves about 0.75 Å inwards. At a charge of −1, its 3 nearest Al (at first 2.38 Å away) move by 0.1 to 0.3 Å inwards, and its nearest In (at first 2.52 Å away) moves about 0.6 Å inwards. At a charge of −2, with one unpaired electron and 51% of the atoms' spin on two Al and one In, one In atom nearby moves 1.3 Å towards the site, and then has 3 Al at 2.75 to 2.95 Å and 3 P at 2.88 to 2.99 Å.", "At a charge of −3 it can rearrange, but the best such structure that was found misses being stable by 0.08 eV where it comes nearest: one In atom nearby moves 1.7 Å towards the site, and then has 3 Al at 2.68 Å and 3 P at 3.15 to 3.24 Å.", "The defect's own relaxation in DD-RSH-CAM gained 0.01 eV at +3, 0.00 eV at +2, 0.01 eV at +1, 0.01 eV at 0, 0.01 eV at −1, 0.02 eV at −2 and 0.01 eV at −3.", "At a charge of 0 the defect can capture a hole from the valence-band top, which frees 1.78 eV. The atoms then move, by 4.2 amu^½ Å in mass-weighted distance, and give 0.42 eV to phonons, so the emission peaks at 1.36 eV. Of that relaxation, 0.05 eV is the correction for the cell's size, mostly for the ions' polarisation beyond it. The motion and its forces are only those within the cell. By the forces that set off that motion, the phonons' mean energy is 28 meV, and so the Huang–Rhys factor is 15. That makes the band 0.25 eV wide at half its height in the cold, and 0.36 eV at 300 K. The two states' parabolas cross 1.1 eV up, which is the classical barrier to capture without light. Any error in DD-RSH-CAM's gap passes into these energies. Stiff modes rule the phonons' mean energy, so the Huang–Rhys factor is a lower bound. This hybrid's light wasn't checked against measurement.", "That near the conduction-band bottom, and at so high a charge, (−1/−2) may not lie in the gap at all, given the error of the correction for the cell's size.", "The charge 0 is stable by only 0.02 eV, which is within this method's error, so it may not be stable at all."]}, "run_times": {"this_property": ["Our DFT code, r²SCAN DFPT permittivity and Born charges with their ground state (8 atoms, 5×5×5 k-mesh, 5×5×5 k-mesh for the density and further k-points of its own for the field's response): 13 s on 4 vCPUs (AMD EPYC).", "Our DFT code, RPA@r²SCAN dielectric matrix at one q-point with its ground state (8 atoms, 4 k-points, 725 empty bands, 150 eV screening cutoff): 9 s on 16 vCPUs (AMD EPYC).", "Our DFT code, DD-RSH-CAM single point (8 atoms, 54 k-points): 12 s on 16 vCPUs (AMD EPYC).", "Our DFT code, r²SCAN single point (8 atoms, 54 k-points): 6 s on 4 vCPUs (AMD EPYC).", "Our DFT code, HSE06 single point (8 atoms, 54 k-points): 10 s on 16 vCPUs (AMD EPYC).", "Our DFT code, r²SCAN single point with band energies (8 atoms, 108 k-points, bands at 4 k-points): 5 s on 4 vCPUs (AMD EPYC).", "Our DFT code, r²SCAN DFPT Γ-point phonons, permittivity and Born charges with their ground state (8 atoms, 5×5×5 k-mesh, 5×5×5 k-mesh for the density and further k-points of its own for the field's response): 13 s on 16 vCPUs (AMD EPYC).", "pydefect, finite-size charge corrections, 37 runs: 2 to 3 s each on 4 vCPUs, summing to 81 s.", "Its runs, timed or not, include those on the perfect crystal, and the semilocal search for the defect's structures."]}}